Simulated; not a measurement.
{"layers_of": "EtCp", "formula": "C7H9", "series": "Only the coverage changes.", "abbreviations": {"EtCp": "ethylcyclopentadienyl, C7H9"}, "face": "NiSi(010)", "about": "Part of a network of reactions for the thermal atomic layer deposition of NiSi on itself. The slab was cut from the crystal at rev-vdW-DF2's lattice (a = 5.156, b = 3.364, c = 5.600 Å), and is 6.7 Å thick, with its lowest 40% of atoms held and Ni and Si outermost. In rev-vdW-DF2 its surface energy is 16% above that of the lowest face that was tried, (111), at chemical potentials midway between those of the film's equilibria with its two neighbouring solids. In rev-vdW-DF2's tests of this slab with Cl, CO and an adatom, a finer k-mesh than the energies' moved an energy of adsorption by up to 0.01 eV (0.9%), a wider cell (where the site was the same) by 0.05 eV (3.9%), and more held layers by 0.03 eV (2.3%), where the percentages are of those energies' mean size. Large adsorbates in the wide cell also shift the top atoms sideways, by up to 0.5 Å, which those tests don't cover. ", "method": "Plane-wave PAW DFT in our DFT code. rev-vdW-DF2 made the structures and vibrations, from starts that learned potentials proposed, and r²SCAN+rVV10, optB88-vdW and RPBE are single points on those structures. optB88-vdW is close kin to rev-vdW-DF2, so their agreement shows little. RPBE has no dispersion, so it binds large fragments too weakly, to the slab and to each other. A star marks what is adsorbed. Energies are electronic, with no zero-point energy unless they say so. PET-MAD ran with D3 dispersion. The slab is Ni40Si40, with its lowest 32 atoms held, in a cell of 1.16 nm² by 27.5 Å, with a dipole correction. Its k-mesh is 2×2 shifted for structures and 3×3 shifted for energies, which are extrapolated from a Gaussian smearing of 0.2 eV. Each energy had a search for lower electronic states. rev-vdW-DF2's also tested for a magnet, and the other methods have spin only where it found one. Each layer is the lowest that was found with every copy whole and touching the slab, and with no atom of the slab over about 1.8 Å from its site. It has to repeat with the cell, so an order that doesn't fit is missed. Copies may not come within bonding distance, of about 1.25 single bonds, except by metal, Si or B atoms, or as bare P. Nothing here tests a layer against breaking up, or against a compound of the film. The cell holds only a few copies, and some counts can't pack evenly in it. So where the binding jumps, and by how much, depends on the cell as well as on the ligand. ", "known_errors": ["Against 9 binding energies of H, O and small molecules on Ru, Rh and Ir, derived from measurements, the mean absolute error was 0.33 eV (29% of the mean size) in rev-vdW-DF2, 0.49 (43%) in r²SCAN+rVV10, 0.33 (29%) in optB88-vdW and 0.29 (25%) in RPBE. In rev-vdW-DF2, all of them were too strong. RPBE's error is mostly that of NH₃ and two alkanes, which it binds too weakly or not at all. In rev-vdW-DF2, 7 differences between them of over 0.2 eV (0.61 on average) were 25% off, and 100% had the right sign. So rev-vdW-DF2 missed our pass mark (0.2 eV and 25%, with differences under 50% off and 85% right in sign). Trends between faces are barely tested. No measured case had a halogen, a precursor or a large ligand, or was on Mo or a compound.", "Against the 7 densest layers seen in vacuum on Ru and Rh, the mean absolute error was 0.10 of a layer (17% of the mean size) in rev-vdW-DF2, 0.14 (23%) in r²SCAN+rVV10, 0.10 (17%) in optB88-vdW and 0.08 (14%) in RPBE. Ours end where one more molecule binds by under 30 kT, partly at assumed temperatures, and Cl's and Br's were 56% and 31% too dense in rev-vdW-DF2, though slow sticking may limit the measured ones. Against 2 measured falls of binding with coverage on Ru, the mean absolute error was 0.18 eV (41% of the mean size) in rev-vdW-DF2, 0.15 (34%) in r²SCAN+rVV10, 0.18 (40%) in optB88-vdW and 0.07 (16%) in RPBE. So rev-vdW-DF2 met our pass mark (20% in the layers, and 0.2 eV and 50% in the falls). No measured case was of a large ligand, or on Mo or a compound.", "For 42 random fragments and faces, a search twice as long from another seed differed by 0.010 eV a copy on average over 216 counts (4% of their mean change with coverage), and 0.24 at worst, where no atom of the slab had moved by over 0.8 Å. Where one had, it was 0.037 eV a copy on average over 69 counts (11% of their mean change with coverage), and 0.23 at worst.", "In 54 random cases with no spin in the narrower cells, VASP's r²SCAN+rVV10 gave the changes in a copy's mean energy with coverage within 0.011 eV of this program's on average (2.4% of their mean size), and 0.05 eV at worst."], "search": "At each count the learned potential PET-MAD began 64 to 128 relaxations, of ordered and random arrangements and of changes to the lowest. Another learned potential also ranked the lowest, with short anneals. DFT relaxed up to 5 of each count, and a lower one may exist.", "reaction": "7 CH4(g) → (EtCp)* + 9.5 H2(g)", "how_to_read": "A further copy's energy is the mean for those added since the row before. Structures have z from the clean slab's highest atom, and leave out H. Distances between copies leave out H.", "clean_face_in_rev-vdW-DF2": {"sides_Å": [[11.2, 0.0], [-5.6, 10.31]], "repeats_of_its_smallest_cell": 4, "work_function_eV": 5.01, "highest_atoms_Å": "Si 0.46 4.22 -1.63; Si 6.07 4.22 -1.63; Si 0.46 9.38 -1.63; Si 6.07 9.37 -1.63; Si 2.33 1.64 -1.63; Si 7.93 1.64 -1.63; Si 2.33 6.80 -1.62; Si -3.27 6.80 -1.63; Ni 4.52 2.54 -1.64; Ni -1.08 2.54 -1.64; Ni 4.52 7.70 -1.64; Ni -1.08 7.70 -1.64; Ni 3.88 5.13 -1.64; Ni -1.72 5.12 -1.64; Ni 3.88 10.28 -1.64; Ni -1.72 10.28 -1.65; Si 5.20 0.91 -0.01; Si -0.39 0.91 -0.01; Si 5.21 6.07 -0.01; Si -0.39 6.07 -0.01; Si 3.19 3.49 0.00; Si 8.79 3.49 0.00; Si 3.19 8.65 0.00; Si -2.41 8.65 0.00; Ni 1.06 2.65 -0.09; Ni 6.66 2.65 -0.09; Ni 1.06 7.81 -0.09; Ni 6.66 7.81 -0.09; Ni 1.74 0.07 -0.09; Ni 7.34 0.07 -0.09; Ni 1.74 5.23 -0.09; Ni 7.34 5.23 -0.09"}, "layers": [{"copies": 1, "per_nm²": 0.9, "each_further_copy_eV": {"rev-vdW-DF2": 5.19, "r²SCAN+rVV10": 5.75, "optB88-vdW": 5.23, "RPBE": 7.47, "range": "2.28 eV, 39% of their mean size (0.56 eV without RPBE)", "signs": "agree"}, "in_rev-vdW-DF2": {"copies_by_their_bonds": {"C to 1 Ni (×2); C to 1 Si (×3)": 1}, "bonds_to_the_slab_Å": {"C–Ni": "2.17 to 2.20", "C–Si": "1.91 to 2.02"}, "mean_bader_charge_e": -1.74, "work_function_eV": 4.22, "largest_move_of_a_slab_atom_Å": 0.49, "structure_Å": "C 5.57 -0.58 3.36; C 6.97 -1.07 3.01; C 7.82 -0.15 2.17; C 9.23 -0.57 1.79; C 10.00 0.77 1.61; C 8.96 1.94 1.72; C 7.67 1.23 2.00"}}, {"copies": 2, "per_nm²": 1.7, "each_further_copy_eV": {"rev-vdW-DF2": 5.54, "r²SCAN+rVV10": 6.25, "optB88-vdW": 5.52, "RPBE": 7.95, "range": "2.43 eV, 38% of their mean size (0.73 eV without RPBE)", "signs": "agree"}, "mean_of_all_copies_eV": {"rev-vdW-DF2": 5.37, "r²SCAN+rVV10": 6.0, "optB88-vdW": 5.37, "RPBE": 7.71}, "in_rev-vdW-DF2": {"copies_by_their_bonds": {"C to 1 Ni (×2); C to 1 Si (×3)": 1, "C to 1 Ni (×3); C to 1 Si (×2)": 1}, "bonds_to_the_slab_Å": {"C–Ni": "2.09 to 2.20", "C–Si": "1.91 to 2.03"}, "to_the_nearest_other_copy_Å": "3.45", "mean_bader_charge_e": -1.57, "work_function_eV": 3.68, "largest_move_of_a_slab_atom_Å": 0.43, "structure_Å": "C 7.29 -1.23 4.35; C 6.86 -1.06 2.88; C 7.79 -0.17 2.11; C 9.21 -0.59 1.78; C 9.99 0.76 1.61; C 8.95 1.93 1.73; C 7.65 1.21 1.99; C -3.85 8.33 4.26; C -4.31 8.46 2.80; C -3.57 7.51 1.88; C -3.76 6.07 2.05; C -2.55 5.37 1.84; C -1.41 6.34 1.63; C -2.08 7.74 1.64"}}, {"copies": 3, "per_nm²": 2.6, "each_further_copy_eV": {"rev-vdW-DF2": 5.57, "r²SCAN+rVV10": 6.23, "optB88-vdW": 5.51, "RPBE": 8.32, "range": "2.81 eV, 44% of their mean size (0.72 eV without RPBE)", "signs": "agree"}, "mean_of_all_copies_eV": {"rev-vdW-DF2": 5.44, "r²SCAN+rVV10": 6.08, "optB88-vdW": 5.42, "RPBE": 7.91}, "in_rev-vdW-DF2": {"copies_by_their_bonds": {"C to 1 Ni; C to 1 Si (×2)": 1, "C to 1 Ni (×3); C to 1 Si (×2)": 1, "C to 1 Ni (×2); C to 1 Si (×3)": 1}, "bonds_to_the_slab_Å": {"C–Ni": "2.08 to 2.20", "C–Si": "1.91 to 2.04"}, "to_the_nearest_other_copy_Å": "3.35 to 3.48", "mean_bader_charge_e": -1.49, "work_function_eV": 3.47, "largest_move_of_a_slab_atom_Å": 0.38, "structure_Å": "C 1.13 2.52 4.00; C 2.42 2.47 3.18; C 2.81 3.77 2.57; C 2.05 4.92 2.44; C 2.77 5.93 1.70; C 4.22 5.47 1.65; C 4.04 3.94 1.76; C -3.89 8.35 4.25; C -4.34 8.45 2.78; C -3.57 7.51 1.87; C -3.71 6.07 2.05; C -2.49 5.40 1.85; C -1.37 6.40 1.62; C -2.08 7.79 1.65; C 7.28 -1.29 4.29; C 6.80 -1.00 2.86; C 7.77 -0.15 2.09; C 9.19 -0.59 1.77; C 9.99 0.75 1.59; C 8.97 1.94 1.71; C 7.66 1.24 1.95"}}, {"copies": 4, "per_nm²": 3.5, "each_further_copy_eV": {"rev-vdW-DF2": 7.15, "r²SCAN+rVV10": 7.91, "optB88-vdW": 6.93, "RPBE": 9.69, "range": "2.76 eV, 35% of their mean size (0.98 eV without RPBE)", "signs": "agree"}, "mean_of_all_copies_eV": {"rev-vdW-DF2": 5.86, "r²SCAN+rVV10": 6.54, "optB88-vdW": 5.8, "RPBE": 8.36}, "in_rev-vdW-DF2": {"copies_by_their_bonds": {"C to 1 Ni; C to 1 Si (×2)": 4}, "bonds_to_the_slab_Å": {"C–Ni": "2.06 to 2.12", "C–Si": "1.92 to 2.02"}, "to_the_nearest_other_copy_Å": "3.26 to 3.28", "mean_bader_charge_e": -1.31, "work_function_eV": 3.75, "largest_move_of_a_slab_atom_Å": 0.15, "structure_Å": "C 4.45 3.19 4.86; C 3.18 3.01 4.01; C 3.15 3.97 2.86; C 2.27 5.01 2.69; C 2.73 5.91 1.64; C 4.24 5.59 1.53; C 4.16 4.06 1.77; C 1.04 8.87 4.66; C 1.31 10.10 3.80; C 2.43 9.95 2.81; C 3.34 8.93 2.79; C 4.27 9.14 1.66; C 4.27 10.68 1.53; C 2.77 10.92 1.75; C 9.92 3.50 5.03; C 8.85 3.01 4.03; C 8.77 3.93 2.85; C 9.78 4.04 1.77; C 9.84 5.57 1.53; C 8.33 5.87 1.63; C 7.87 4.95 2.67; C -4.12 7.90 4.43; C -2.70 8.18 3.93; C -2.62 9.16 2.81; C -3.49 10.20 2.58; C -2.95 11.11 1.56; C -1.45 10.77 1.52; C -1.54 9.25 1.79"}}, {"copies": 5, "per_nm²": 4.3, "each_further_copy_eV": {"rev-vdW-DF2": 8.59, "r²SCAN+rVV10": 9.48, "optB88-vdW": 8.39, "RPBE": 11.19, "range": "2.80 eV, 30% of their mean size (1.09 eV without RPBE)", "signs": "agree"}, "mean_of_all_copies_eV": {"rev-vdW-DF2": 6.41, "r²SCAN+rVV10": 7.13, "optB88-vdW": 6.32, "RPBE": 8.92}, "in_rev-vdW-DF2": {"copies_by_their_bonds": {"C to 1 Ni; C to 1 Si (×2)": 2, "C to 1 Si": 2, "C to 1 Ni (×2); C to 1 Si (×2)": 1}, "bonds_to_the_slab_Å": {"C–Ni": "2.03 to 2.32", "C–Si": "1.88 to 2.07"}, "to_the_nearest_other_copy_Å": "2.93 to 3.14", "mean_bader_charge_e": -0.99, "work_function_eV": 3.63, "largest_move_of_a_slab_atom_Å": 0.24, "structure_Å": "C 3.21 5.37 4.53; C 4.67 5.38 4.04; C 4.88 6.31 2.88; C 5.77 7.35 2.85; C 5.49 8.26 1.76; C 4.01 7.96 1.48; C 4.05 6.42 1.64; C 4.76 1.27 5.07; C 5.67 0.78 3.93; C 5.46 1.59 2.71; C 6.31 2.62 2.35; C 5.62 3.57 1.53; C 4.15 3.15 1.50; C 4.29 1.65 1.81; C 10.51 3.76 5.03; C 9.24 3.34 4.27; C 9.06 4.12 3.01; C 8.14 5.13 2.86; C 8.44 5.92 1.68; C 9.91 5.60 1.45; C 9.91 4.12 1.79; C -3.29 8.55 6.03; C -2.10 7.74 5.51; C -1.63 8.09 4.13; C -0.30 7.76 3.64; C -0.17 8.19 2.35; C -1.44 8.83 1.92; C -2.30 8.74 3.13; C -7.91 10.22 6.32; C -7.71 9.43 5.02; C -7.04 10.22 3.94; C -5.69 10.76 4.03; C -5.40 11.46 2.89; C -6.57 11.38 1.97; C -7.56 10.58 2.73"}}], "denser_layers": "The search stopped once further copies bound over 3.5 eV more weakly than a lone one on PET-MAD. The last rows may lie past any real saturation.", "whether_the_methods_agree_on_further_copies": {"margin_eV": 0.05, "on_each_member's_sign": {"agree": 5, "disagree": 0}, "on_each_pair's_order": {"agree": 9, "disagree": 0, "too_close_to_tell": 1}}, "run_times": ["a search for a fragment's layers with the learned potential PET-MAD (176 atoms): 4,678 s on 16 vCPUs (Intel Xeon).", "anneals by molecular dynamics, and relaxations with a learned potential, and not DFT, 5 runs (96 to 160 atoms): 127 to 142 s each on one shared H100.", "relaxations with a learned potential, and not DFT, 5 runs (96 to 160 atoms): 2 to 4 s each on one shared H100.", "rev-vdW-DF2 relaxation of a slab in our DFT code, 22 runs (80 to 160 atoms): 40 to 930 s each on 16 vCPUs (AMD EPYC, Intel Xeon).", "rev-vdW-DF2 single point on a slab in our DFT code, with a search for lower electronic states, 7 runs (80 to 160 atoms): 29 to 871 s each on 16 vCPUs (AMD EPYC, Intel Xeon).", "r²SCAN+rVV10 single point on a slab in our DFT code, with a search for lower electronic states, 6 runs (80 to 160 atoms): 243 to 294 s each on 16 vCPUs (AMD EPYC, Intel Xeon).", "optB88-vdW single point on a slab in our DFT code, with a search for lower electronic states, 6 runs (80 to 160 atoms): 74 to 259 s each on 16 vCPUs (AMD EPYC, Intel Xeon).", "RPBE single point on a slab in our DFT code, with a search for lower electronic states, 6 runs (80 to 160 atoms): 39 to 117 s each on 16 vCPUs (AMD EPYC, Intel Xeon)."]}